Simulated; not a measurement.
{"formula": "C12H14N2O", "space_group": "P2_1", "property": "effective masses", "method": {"name": "r²SCAN+rVV10 without spin–orbit coupling or phonons, as the bare bands' conductivity masses, averaged over each edge's carriers at 300 K", "program": "The DFT code and BoltzTraP2 26.3.1"}, "notes": ["A carrier's mass is the harmonic mean over directions.", "The distance to the next band is the least at one k-point, among the states within 0.1 eV of the edge.", "A density-of-states mass gives the effective density of states at 300 K, and can lie under the conductivity mass where a band isn't parabolic.", "Values are capped at 50 mₑ. A heavier mass is only rough, and the interpolation's noise can make it far too light.", "Coordinates of k are in the reciprocal axes of the conventional cell.", "The remaining notes are on the crystal's structure and ground state.", "In a crystal of molecules, the gap in r²SCAN+rVV10 was typically 35 to 45% narrower than by G₀W₀ in our tests."], "structure": {"cell": {"a": 7.787, "b": 5.848, "c": 11.439, "beta": 90.06}, "sites": [["C", "2a", 0.02, 0, 0.3932], ["C", "2a", 0.063, 0.3407, 0.3188], ["C", "2a", 0.1095, 0.7994, 0.6711], ["C", "2a", 0.1687, 0.8899, 0.9902], ["C", "2a", 0.221, 0.0334, 0.0803], ["C", "2a", 0.244, 0.6758, 0.9768], ["C", "2a", 0.3284, 0.1075, 0.369], ["C", "2a", 0.3497, 0.9663, 0.1581], ["C", "2a", 0.3701, 0.6055, 0.0553], ["C", "2a", 0.4121, 0.2751, 0.454], ["C", "2a", 0.416, 0.1268, 0.2499], ["C", "2a", 0.4217, 0.749, 0.1457], ["H", "2a", 0.0482, 0.8337, 0.4295], ["H", "2a", 0.0709, 0.9475, 0.9294], ["H", "2a", 0.1336, 0.4858, 0.2858], ["H", "2a", 0.1645, 0.2021, 0.0884], ["H", "2a", 0.215, 0.9122, 0.6916], ["H", "2a", 0.2053, 0.565, 0.9053], ["H", "2a", 0.2847, 0.3764, 0.5923], ["H", "2a", 0.3429, 0.9337, 0.4025], ["H", "2a", 0.3875, 0.4502, 0.4237], ["H", "2a", 0.4038, 0.3033, 0.2197], ["H", "2a", 0.4312, 0.4406, 0.044], ["H", "2a", 0.4474, 0.5946, 0.7357], ["H", "2a", 0.4488, 0.7483, 0.5521], ["H", "2a", 0.4774, 0.1961, 0.7943], ["O", "2a", 0.3581, 0.2445, 0.5703], ["N", "2a", 0.1352, 0.5857, 0.6244], ["N", "2a", 0.1438, 0.1479, 0.3605]], "relaxed_in": "r²SCAN+rVV10", "starting_structure": "a measured one from the Crystallography Open Database"}, "values": {"electron_mass_mₑ": 4.1, "electron_masses_by_direction_mₑ": {"along b": 2.1, "along a": 4.1, "along c": "over 50"}, "electron_density_of_states_mass_mₑ": 6.3, "effective_density_of_conduction_states_at_300_K_per_cm3": 4e+20, "conduction_bottom_at": "near k = (0.01, 0.46, −0.43)", "distance_to_the_next_conduction_band_eV": 0.0, "hole_mass_mₑ": 18, "hole_masses_by_direction_mₑ": {"along b": 7.0, "at 5° from the normal to the bc plane": "over 50", "at 5° from c": "over 50"}, "hole_density_of_states_mass_mₑ": 12, "effective_density_of_valence_states_at_300_K_per_cm3": 1e+21, "valence_top_at": "Γ", "distance_to_the_next_valence_band_eV": 0.13}, "ground_state": {"method": "r²SCAN+rVV10", "program": "dft", "energy_above_hull_meV_per_atom": 169, "magnetic_order": "none"}, "notes_on_the_results": {"notes": ["Electrons, whose edge lies at a point near k = (0.01, 0.46, −0.43): 2.07 mₑ along b, 4.12 along a and 73 along c, with a harmonic mean of 4.06. Their density-of-states mass, with all bands and valleys, is 6.33 mₑ. At the edge's own wavevector, the next band lies 0.03 eV higher. Among the states within 0.1 eV of the edge, that vertical distance falls to zero.", "Holes, whose edge lies at Γ: 6.97 mₑ along b, 61 at 5° from the normal to the bc plane and 360 at 5° from c, with a harmonic mean of 18.4. Their density-of-states mass, with all bands and valleys, is 11.9 mₑ. At the edge's own wavevector, the next band lies 0.33 eV lower. Among the states within 0.1 eV of the edge, that vertical distance falls to about 0.13 eV.", "The remaining notes are on the crystal's structure and ground state.", "Its volume ends 8% smaller than in the measured structure from which it began. The calculation leaves out thermal and zero-point expansion."], "on_the_method": {"known_error": "We have no test on crystals of molecules or on bands as narrow as its electrons' and holes', whose masses depend strongly on the functional, and whose real carriers often hop as small polarons."}}, "run_times": {"this_property": ["r²SCAN+rVV10 single point with band energies, 6 runs (58 atoms, 18 k-points): from 8 s (bands at 2 k-points) to 94 s (bands at 251 k-points) on 16 vCPUs, summing to 5.8 min.", "BoltzTraP2, band interpolation and Boltzmann transport (58 atoms, 8 bands, 477 irreducible k-points): 4 s on 4 vCPUs (Intel Xeon).", "Together these used 94 vCPU-minutes."]}}